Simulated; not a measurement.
{"formula": "KAgPu2S4", "space_group": "Cmcm", "property": "effective masses", "method": {"name": "r²SCAN without spin–orbit coupling or phonons, as the bare bands' conductivity masses, averaged over each edge's carriers at 300 K", "program": "The DFT code and BoltzTraP2 26.3.1"}, "notes": ["A carrier's mass is the harmonic mean over directions.", "The distance to the next band is the least at one k-point, among the states within 0.1 eV of the edge.", "The moments are held in their order, which a real crystal may have lost at 300 K. Another order, even of nearly the same energy, can halve or double a heavy mass.", "Values are capped at 50 mₑ. A heavier mass is only rough, and the interpolation's noise can make it far too light.", "In reality an actinide's 5f bands are much changed by spin–orbit coupling and by correlation, which are left out, so the figures for any edge that is made of them are only a rough guide.", "The remaining notes are on the crystal's structure and ground state.", "A partly filled 5f shell has several states in r²SCAN, and a calculation can end in one that is up to 0.1 eV per atom above the lowest, with another gap and another ranking of the magnetic orders.", "r²SCAN puts the filled 5f levels of plutonium too high and the empty ones too low, so the real gap may be much wider than r²SCAN's.", "r²SCAN can choose the wrong magnetic order, or give one to a crystal that really has none."], "caution": "Some of these results are doubtful; see the notes after them.", "values": {"electron_mass_mₑ": 6.2, "electron_masses_by_direction_mₑ": {"along a": 2.5, "along c": 16, "along b": "over 50"}, "electron_density_of_states_mass_mₑ": 6.3, "effective_density_of_conduction_states_at_300_K_per_cm3": 4e+20, "distance_to_the_next_conduction_band_of_its_spin_eV": 0.0, "hole_mass_mₑ": 3.2, "hole_masses_by_direction_mₑ": {"along c": 2.1, "along a": 2.3, "along b": "over 50"}, "hole_density_of_states_mass_mₑ": 2.9, "effective_density_of_valence_states_at_300_K_per_cm3": 1.2e+20, "distance_to_the_next_valence_band_of_its_spin_eV": 0.0}, "structure": {"cell": {"a": 4.12, "b": 13.814, "c": 14.191}, "sites": [["K", "4c", 0, 0.1165, 0.25], ["Ag", "4c", 0, 0.8408, 0.25], ["Pu", "8f", 0, 0.3698, 0.0627], ["S", "4a", 0, 0, 0], ["S", "4c", 0, 0.4451, 0.25], ["S", "8f", 0, 0.2612, 0.604]], "relaxed_in": "r²SCAN", "starting_structure": "a calculated one from the Alexandria database"}, "ground_state": {"method": "r²SCAN", "program": "dft", "energy_above_hull_meV_per_atom": 6, "magnetic_order": "antiferromagnetic", "kind_of_order_is_decided_in_this_method": false}, "notes_on_the_results": {"notes": ["Electrons: 2.46 mₑ along a, 15.8 along c and 59 along b, with a harmonic mean of 6.17. Their density-of-states mass, with all bands and valleys, is 6.34 mₑ. At the edge's own wavevector, the next band of its spin lies 0.03 eV higher. Among the states within 0.1 eV of the edge, that vertical distance falls to zero.", "Holes: 2.10 mₑ along c, 2.30 along a and 63 along b, with a harmonic mean of 3.24. Their density-of-states mass, with all bands and valleys, is 2.87 mₑ. At the edge's own wavevector, the next band of its spin lies 0.16 eV lower. Among the states within 0.1 eV of the edge, that vertical distance falls to zero.", "The gap of these bands, 0.55 eV, is well under HSE06's, 1.76, so their edges may be other states than the real ones, or have other shapes.", "The magnetic cell is twice as large as the crystal's primitive cell. That folds the bands, so the next band can be the same one, brought from another wavevector.", "The remaining notes are on the crystal's structure and ground state.", "The ground state's moments on plutonium are the spins alone, without the orbital moments that spin–orbit coupling brings. The real moments on plutonium, and their order, may be quite different, or they may vanish.", "The magnetic order is undecided, since the lowest states are too close to rank with confidence.", "The gap depends on the order: in r²SCAN and on the same k-points, another state, with a net moment of 10.0 μB per formula unit, has a gap that is 0.40 eV narrower.", "The ground state's band edges weren't searched for again with spin–orbit coupling, so its gap with that may be too wide."], "on_the_method": {"known_error": "We have no test on magnets or on bands as narrow as its electrons' and holes', whose masses depend strongly on the functional, and whose real carriers often hop as small polarons."}}, "run_times": {"this_property": ["r²SCAN single point with band energies, 8 runs (32 atoms, 48 k-points, spin-polarised): from 2.8 min (bands at 24 k-points) to 8.8 min (bands at 130 k-points) on 16 vCPUs (Intel Xeon), summing to 46 min.", "BoltzTraP2, band interpolation and Boltzmann transport (32 atoms, 36 bands, 292 irreducible k-points): 6 s on 4 vCPUs (AMD EPYC).", "Together these used 12 vCPU-hours."]}}